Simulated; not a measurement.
{"formula": "KMnSn3O8", "space_group": "Cm", "property": "refractive index and optical absorption", "method": {"name": "r²SCAN+U by independent particles, moved to HSE06's gap, without excitons, local fields, phonons or spin–orbit coupling", "program": "dft", "known_error": "We have no test on magnets, and in our tests on 54 other crystals with direct gaps over 1.2 eV, it missed the refractive index measured below the gap by 3% on average."}, "notes": ["HSE06 can hold up moments and open a false gap in a compound that is really a metal, as many with one d electron or a mixed valence are.", "The onsets share the error of HSE06's gap. In our tests on 44 magnetic insulators of 3d metals, HSE06 missed the measured gap, mostly an edge of absorption, by 0.7 eV on average, and was usually too wide.", "Coordinates of k are in the reciprocal axes of the conventional cell.", "The remaining notes are on the crystal's structure and ground state.", "In our tests on oxides, the gap in r²SCAN with a U missed measured ones by 0.5 eV on average, and was about as often too wide as too narrow.", "r²SCAN+U can choose the wrong magnetic order, or give one to a crystal that really has none."], "caution": "Some of these results are doubtful; see the notes after them.", "values": {"refractive_index_at_long_wavelengths": 1.93, "electronic_permittivity": 3.72, "refractive_index_at_589_nm": 1.93, "refractive_index_at_589_nm_by_polarisation": {"along b": 1.9, "at 10° from a": 1.92, "at 34° from c": 1.97}, "birefringence_at_long_wavelengths": 0.09, "birefringence_at_589_nm": 0.074, "abbe_number": null, "onset_of_direct_absorption_at_1_per_μm_eV": 1.56, "onset_above_band_gap_eV": 0.03, "onset_of_direct_absorption_at_10_per_μm_eV": 4.36, "direct_absorption_at_589_nm_per_μm": 0.84, "efficiency_of_an_ideal_solar_cell_0.5_μm_thick_by_direct_absorption_percent": 20.7}, "structure": {"cell": {"a": 14.482, "b": 3.209, "c": 10.243, "beta": 134.04}, "sites": [["K", "2a", 0, 0, 0], ["Mn", "2a", 0.3189, 0, 0.1718], ["Sn", "2a", 0.1287, 0, 0.4683], ["Sn", "2a", 0.6564, 0, 0.8202], ["Sn", "2a", 0.8348, 0, 0.4954], ["O", "2a", 0.0288, 0, 0.6941], ["O", "2a", 0.2883, 0, 0.9541], ["O", "2a", 0.323, 0, 0.3609], ["O", "2a", 0.3288, 0, 0.6252], ["O", "2a", 0.6382, 0, 0.3401], ["O", "2a", 0.6585, 0, 0.6233], ["O", "2a", 0.6814, 0, 0.0389], ["O", "2a", 0.9406, 0, 0.2821]], "relaxed_in": "r²SCAN+U (U = 1.7 eV on Mn)", "starting_structure": "a calculated one from the Materials Project"}, "ground_state": {"method": "r²SCAN+U", "program": "dft", "energy_above_hull_meV_per_atom": 27, "magnetic_order": "ferromagnetic", "kind_of_order_is_decided_in_this_method": false}, "notes_on_the_results": {"notes": ["Every transition is moved up by 1.35 eV, which makes the least direct gap 1.55 eV, as in HSE06. That is also its band gap, to within 0.02 eV.", "The transition across r²SCAN+U's least direct gap, at the zone-boundary point k = (1, 0, 0), is weak: its Kane energy 2|p|²/m is 0.03 eV, as a mean over polarisations. No transition at that point up to 3.0 eV higher has a mean Kane energy of 1 eV.", "Some polarisation reaches 1 per μm at 1.55 eV, but from 2.51 to 2.69 eV none does, and only at 3.11 eV do they all. The first polarisation lies along b and the last at 11° from a, 90° apart. In between, the strongest absorption falls back to 0.91 per μm, at 2.62 eV.", "Up to 9 eV, the mean ε₂, smoothed by 0.1 eV, has peaks of 0.39 at 1.7 eV, 1.3 at 4.5 eV and 3.0 at 8.4 eV.", "Light of 589 nm lies above the direct gap, so the index there is the real part of a complex one, which we haven't tested and which can change fast with the wavelength. The mean index rises by 0.0375 from 656 to 486 nm, for an Abbe number of 24.8, which doesn't count, since the crystal absorbs at or near those wavelengths.", "Sunlight (AM1.5G) offers 27.9 mA/cm² above the band gap of 1.53 eV, of which a film 500 nm thick on a mirror, with no reflection at its front, absorbs 18.3. With only the radiative loss of a perfect absorber with that gap, a film's efficiency would be 20.7%. That is as uncertain as the absorption near the edge.", "The shift exceeds the gap that it corrects, so the strength of the absorption near the edge is uncertain. Where that absorption is strong, the index is uncertain too, even at long wavelengths. In a magnet one shift for all transitions is crude, and those within an ion's own shell, which colour many such crystals, are missing.", "A weaker band lies below the main absorption, and the onset at 1 per μm may be either's.", "The remaining notes are on the crystal's structure and ground state.", "Another structure of this formula, one from the Materials Project in space group P1, lies 14 meV per atom below the crystal.", "The magnetic order is undecided, since the lowest states are too close to rank with confidence.", "The gap depends on the order: in r²SCAN+U and on the same k-points, another state, with opposed spins and no net moment, has a gap that is 0.13 eV wider."]}, "run_times": {"this_property": ["HSE06 single point with band energies (13 atoms, 48 k-points, bands at 2 k-points, spin-polarised): 20 s on 16 vCPUs (AMD EPYC).", "r²SCAN+U single point with independent-particle optics (13 atoms, 300 k-points, 102 bands, k·p interpolation between the k-points, spin-polarised): 1.9 min on 16 vCPUs (Intel Xeon).", "r²SCAN+U single point with independent-particle optics (13 atoms, 300 k-points, 1 k-point for the optics, 21 empty bands, spin-polarised): 68 s on 16 vCPUs (Intel Xeon).", "Together these used 54 vCPU-minutes."]}}